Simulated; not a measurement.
{"step": "cyclo[C(C(C)(CH3))CCHC(CH3)(O)CHCH]* + O* → cyclo[C(C(C)(CH2))CCHC(CH3)(O)CHCH]* + OH*", "face": "Ru(10-11)", "about": "Part of a network of reactions for the thermal atomic layer deposition of Ru on itself. The slab was cut from the crystal at rev-vdW-DF2's lattice (a = 2.711, c = 4.276 Å), and is 6.5 Å thick, with its lowest 50% of atoms held. In rev-vdW-DF2 its surface energy is 10% above that of the lowest face that was tried, (0001). In rev-vdW-DF2's tests of this slab with Cl, CO and an adatom, a finer k-mesh than the energies' moved an energy of adsorption by up to 0.02 eV (1.0%), a wider cell (where the site was the same) by 0.008 eV (0.4%), and more held layers by 0.09 eV (4.8%), where the percentages are of those energies' mean size.", "method": "Plane-wave PAW DFT in our DFT code. rev-vdW-DF2 made the structures and vibrations, from starts that learned potentials proposed, and r²SCAN+rVV10, optB88-vdW and RPBE are single points on those structures. optB88-vdW is close kin to rev-vdW-DF2, so their agreement shows little, and RPBE has no dispersion, so it binds large fragments too weakly. A star marks what is adsorbed. Each fragment is alone in its cell on a clean face, where a film that grows is crowded and rough. Energies are electronic, with no zero-point energy unless they say so. The slab is Ru96, with its lowest 48 atoms held, in a cell of 1.59 nm² by 25 Å, with a dipole correction. Its k-mesh is 2×2 shifted for structures and 2×2 shifted for energies, which are extrapolated from a Gaussian smearing of 0.2 eV. Each energy had a search for lower electronic states. rev-vdW-DF2's also tested for a magnet, and the other methods have spin only where it found one. Wavenumbers are with the slab held still, so by the reduced mass the stretch of a bond to one of its atoms is too low, by up to about half where that atom is much the lighter. Reactants and products are each at their lowest found, and apart, from runs that aren't among those timed here. Atoms count as bonded within 1.22 times the sum of their covalent radii plus 0.1 Å, and hollows of different stacking aren't told apart.", "search": "The learned potential PET-MAD began 18 scans and 40 guesses with the bonds half made, and refined the lowest, which it also tried at 24 other places. Another learned potential climbed from 32 copies of the lowest tops. DFT tried 2 of the lowest paths, and a lower one may exist. Moves between sites and conformers are taken to be faster than the step. One calculator jumped between all these structures, which is the likely cause of any warning on its trajectory's energy.", "known_errors": ["Against 15 barriers of small molecules on Ru, Rh, Ir and NiAl, derived from measurements (three are those of functionals that match molecular beams, one of them RPBE), the mean absolute error was 0.41 eV (46% of the mean size) in rev-vdW-DF2, 0.50 (55%) in r²SCAN+rVV10, 0.35 (39%) in optB88-vdW and 0.16 (18%) in RPBE. On average rev-vdW-DF2 put the 7 from the gas 0.56 eV (77%) too low, the 5 splittings on the surface 0.29 eV (31%) too low and the 3 recombinations 0.28 eV (22%) too high. In rev-vdW-DF2, 29 differences between them of over 0.2 eV (0.87 on average) were 58% off, and 86% had the right sign. So rev-vdW-DF2 missed our pass mark (0.2 eV and 25%, with differences under 50% off and 85% right in sign). RPBE met it. Trends between faces are barely tested. No measured case had a halogen, a precursor or a large ligand, or was on Mo or a silicide.", "A random 162 steps were searched again on PET-MAD alone, about three times as hard and from another seed. In rev-vdW-DF2 its top was over 0.1 eV lower (about 14% of a typical barrier) in 24, and that much higher in 11. Only 10 of the lower ones were converged saddles that lead to the products, and those were at most 0.5 eV lower.", "As a test of the program alone, VASP made r²SCAN+rVV10 single points on the same structures for 1099 steps of smaller fragments without spin. Its barriers differed from our DFT code's by a mean 0.004 eV (0.6% of their mean size), and by at most 0.03."], "outcome": "The top is a saddle that was converged on DFT's forces, with a negative curvature along its mode. DFT relaxations from its two sides gave the structures before and after it. Those could stop at 0.05 eV/Å, so either may be a shelf and no true minimum.", "top_above_the_reactants_eV": {"rev-vdW-DF2": 1.43, "r²SCAN+rVV10": 1.5, "optB88-vdW": 1.43, "RPBE": 1.56, "range": "0.13 eV, 9% of their mean size (0.07 eV without RPBE)"}, "reaction_energy_eV": {"rev-vdW-DF2": 0.37, "r²SCAN+rVV10": 0.33, "optB88-vdW": 0.48, "RPBE": 0.65, "range": "0.32 eV, 70% of their mean size (0.15 eV without RPBE)", "signs": "agree"}, "rates": {"about": "By transition-state theory, at kT/h over the highest in free energy of the top and the two sides, with no tunnelling, diffusion or count of equivalent paths. Where two fragments meet, a constant is per site, and is to be multiplied by both coverages. The adsorbate's atoms vibrate harmonically on a rigid slab, with imaginary modes and those under 50 cm⁻¹ raised to that, which understates the entropy of what is loosely bound.", "°C": [200, 300, 400], "forward": {"rev-vdW-DF2_zero_point_change_to_the_top_eV": -0.14, "rev-vdW-DF2_prefactor_over_the_top_at_300_°C_per_s": "2.7e+12", "log10_rate_constant_per_s": {"rev-vdW-DF2": [-1.4, 1.1, 2.8], "r²SCAN+rVV10": [-2.1, 0.5, 2.3], "optB88-vdW": [-1.4, 1.1, 2.8], "RPBE": [-2.8, -0.1, 1.8], "range": [1.4, 1.2, 1.0], "range_without_RPBE": [0.7, 0.6, 0.5]}}, "backward": {"rev-vdW-DF2_zero_point_change_to_the_top_eV": -0.04, "rev-vdW-DF2_prefactor_over_the_top_at_300_°C_per_s": "5.6e+12", "log10_rate_constant_per_s": {"rev-vdW-DF2": [1.9, 3.8, 5.1], "r²SCAN+rVV10": [0.7, 2.8, 4.3], "optB88-vdW": [3.1, 4.8, 5.9], "RPBE": [3.5, 5.1, 6.2], "range": [2.8, 2.3, 1.9], "range_without_RPBE": [2.4, 2.0, 1.6]}}}, "in_rev-vdW-DF2": {"apart": {"cyclo[C(C(C)(CH3))CCHC(CH3)(O)CHCH]*": "C to 4 Ru; C to 1 Ru (×5); C to 2 Ru; O to 2 Ru", "O*": "O to 3 Ru", "cyclo[C(C(C)(CH2))CCHC(CH3)(O)CHCH]*": "C to 4 Ru; C to 1 Ru (×5); C to 2 Ru (×2); O to 2 Ru", "OH*": "O to 3 Ru"}, "along_the_path": {"before": {"eV_against_the_top_on_the_structures_mesh": -0.84, "parting_C3–H6_Å": 1.1, "forming_H6–O21_Å": 2.35, "bonded": "C to 4 Ru; C to 1 Ru (×4); C to 2 Ru; O to 2 Ru (×2)"}, "top": {"eV_against_the_top_on_the_structures_mesh": 0.0, "parting_C3–H6_Å": 1.45, "forming_H6–O21_Å": 1.18, "bonded": "C to 4 Ru; C to 1 Ru (×4); C to 2 Ru; O to 2 Ru (×2)"}, "after": {"eV_against_the_top_on_the_structures_mesh": -0.25, "parting_C3–H6_Å": 2.25, "forming_H6–O21_Å": 0.99, "bonded": "C to 4 Ru; C to 1 Ru (×4); C to 3 Ru; O to 2 Ru (×2)"}}, "at_the_top": {"bonds_to_the_slab_Å": {"C1–Ru(s)": [2.1, 2.13, 2.19, 2.21], "C2–Ru(s)": [2.34], "C7–Ru(s)": [2.13], "C8–Ru(s)": [2.15, 2.22], "C9–Ru(s)": [2.15], "O16–Ru(s)": [2.04, 2.14], "C17–Ru(s)": [2.23], "O21–Ru(s)": [1.99, 2.03]}, "own_bonds_Å": {"C1–C2": 1.46, "C2–C3": 1.42, "C2–C7": 1.47, "C7–C8": 1.47, "C8–C9": 1.45, "C9–C11": 1.54, "C11–C12": 1.53, "C11–O16": 1.47, "C11–C17": 1.51, "C7–C19": 1.44, "C17–C19": 1.43, "H6–O21": 1.18}, "bader_charge_e": -2.2, "bader_charges_e": {"C1": -0.55, "C2": -0.02, "C3": -0.16, "C7": -0.12, "C8": -0.26, "C9": -0.15, "C11": 0.44, "C12": 0.03, "O16": -0.94, "C17": -0.12, "C19": -0.09, "O21": -0.93}, "work_function_eV": {"clean": 5.2, "with_it": 4.63}, "d_band_centre_of_the_bonded_atoms_when_clean_eV": -1.38, "largest_move_of_a_slab_atom_Å": 0.18, "wavenumbers_cm-1": "1249i 125 138 173 181 227 236 244 265 278 327 339 360 374 413 425 455 490 493 525 551 566 572 587 591 609 665 682 718 790 797 820 877 923 941 951 972 1021 1042 1068 1081 1151 1199 1200 1232 1256 1272 1278 1341 1345 1354 1402 1424 1435 1444 2939 3003 3004 3014 3019 3022 3053 3088", "structure_Å": "C1 0.00 0.00 0.93; C2 -0.85 -0.44 2.03; C3 -0.79 -1.66 2.76; H4 -1.33 -1.67 3.72; H5 0.16 -2.19 2.76; H6 -1.71 -2.52 2.04; C7 -2.06 0.40 2.02; C8 -1.89 1.80 1.59; C9 -3.01 2.69 1.80; H10 -2.80 3.72 2.09; C11 -4.37 2.17 2.30; C12 -4.58 2.50 3.77; H13 -5.58 2.17 4.10; H14 -3.82 2.00 4.38; H15 -4.50 3.59 3.93; O16 -5.44 2.88 1.57; C17 -4.54 0.69 2.02; H18 -5.47 0.28 2.42; C19 -3.39 -0.13 2.16; H20 -3.51 -1.16 2.52; O21 -2.48 -3.18 1.43; Ru(s) 1.76 0.24 -0.20; Ru(s) 0.10 -1.85 -0.28; Ru(s) -0.28 1.97 0.17; Ru(s) -1.97 -0.19 -0.02; Ru(s) -2.85 2.37 -0.33; Ru(s) -6.64 1.93 0.08; Ru(s) -4.85 4.09 0.04; Ru(s) -4.60 0.23 -0.16; Ru(s) -1.66 -3.95 -0.21; Ru(s) -3.74 -2.29 0.11"}}, "notes": ["Whatever has over nine atoms other than H is in a wider cell than the rest. Each energy is taken against its own cell's clean slab."], "run_times": ["a search for a fragment's poses with the learned potential PET-MAD (116 atoms): 941 s on 16 vCPUs (AMD EPYC).", "a search for a step's saddles with the learned potential PET-MAD (117 atoms): 1,145 s on 16 vCPUs (AMD EPYC).", "rev-vdW-DF2 search for a saddle and its ends in our DFT code, with the learned potential PET-MAD choosing the steps (117 atoms): 1,527 s on 16 vCPUs (AMD EPYC).", "rev-vdW-DF2 relaxation of a slab in our DFT code (96 atoms): 107 s on 16 vCPUs (Intel Xeon).", "rev-vdW-DF2 single point on a slab in our DFT code, with a search for lower electronic states, 3 runs (96 to 117 atoms): 45 to 1,075 s each on 16 vCPUs (AMD EPYC, Intel Xeon).", "r²SCAN+rVV10 single point on a slab in our DFT code, with a search for lower electronic states, 2 runs (96 to 117 atoms): 394 to 422 s each on 16 vCPUs (AMD EPYC, Intel Xeon).", "optB88-vdW single point on a slab in our DFT code, with a search for lower electronic states, 2 runs (96 to 117 atoms): 58 to 144 s each on 16 vCPUs (AMD EPYC, Intel Xeon).", "RPBE single point on a slab in our DFT code, with a search for lower electronic states, 2 runs (96 to 117 atoms): 39 to 84 s each on 16 vCPUs (AMD EPYC).", "searches for saddles and their ends with a learned potential, and not DFT (117 atoms): 25 s on one shared H100.", "rev-vdW-DF2 force constants of an adsorbate by finite differences in our DFT code, 4 runs (117 atoms): 1,010 to 3,001 s each on 16 vCPUs (AMD EPYC, Intel Xeon)."]}